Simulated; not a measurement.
{"material": "amorphous GeSiO₄ on GaN", "family": "amorphous insulators on GaN and silicon carbide", "design": {"channel": "GaN", "host": "Ge", "guest": "Si", "share": 0.5, "nitrogen": 0}, "what": "one periodic stack of amorphous GeSiO₄ and GaN(0001), with two interfaces", "formula": "Ga120Ge20H18N120O89Si20", "method": "Quenched from the melt with the learned potential PET-MAD, and partly relaxed in r²SCAN with the channel's inner planes held. The barriers use this stack's line-up, HSE06 edges for the channel, and dielectric-dependent PBE0 edges for the vibrating glass. The channel is two mirrored halves, whose backs are capped with hydrogen and face each other across a gap.", "check_against_measurements": {"summary": "Barriers for holes were compared with 18 photoemission values from three groups, mostly of simple oxides on GaN. A change of insulator within one group's values was 0.63 eV off, against 1.03 eV for predicting no change, but among the metal oxides alone it was hardly better than predicting no change. Barriers for electrons failed the same check (1.6 eV off, no better than no change), and oxynitrides, the interface's own dipole and the other properties are unchecked.", "properties": {"barrier for holes": {"bar": "missed, with an error in a change of 0.63 eV, where 0.5 was allowed and predicting no change gives 1.03", "least_change_taken_as_resolved": "0.65 eV"}}, "failed": {"barrier for electrons": "an error in a change of 1.63 eV, against a bar of 0.50 and 1.60 for predicting no change"}}, "known_limit": "Against 12 measured cases on GaN and SiC, ten of this method's conduction edges were within about 0.8 eV, as often high as low. MgO's was about 3 eV too low, and that of an oxide of Al and Ti 1.5 eV too high. So a change in the barrier for electrons between insulators was no better than predicting none.", "caveats": ["By our own rule, a cell is partly crystallised if its cations' strongest Bragg peak is over half a perfect crystal's. Glassy ones have 0.15 to 0.4 of it, and some lie between.", "The hybrid's gaps of these glasses can miss those of real films by about 2 eV either way. Silica's is 9.9 eV against a measured 8.9 (Afanas'ev and Stesmans, 2000), and MgO's barriers on GaN are 2.3 eV for holes and 0.1 for electrons, against a measured 1.2 and 2.8 (Supardan and colleagues, 2019)."], "against_photoemission": "This very pair wasn't compared. In the check's SiO₂ on GaN, the barrier for holes is within 0.1 eV of the median of 2 series of measurements (whose values span 1.2 eV). This design may miss by another amount.", "quench_ps": 13.8, "partly_crystallised": false, "strongest_bragg_peak_of_the_cations": 0.187, "barriers_ev": {"electrons": 2.115, "holes": 2.947}, "r2scan_gap_at_one_k_point_ev": 2.363, "largest_force_left_ev_angstrom": 0.033, "structure_from_learned_potential": {"lattice_angstrom": [[9.567, 5.524, 0.0], [-9.567, 5.524, 0.0], [0.0, 0.0, 48.089]], "sites_fractional": [["Ga", 0.0102, 0.5134, 0.5866], ["Ga", 0.1735, 0.8398, 0.5799], ["Ga", 0.0061, 0.0097, 0.5805], ["Ga", 0.1684, 0.3352, 0.5837], ["Ga", 0.3398, 0.6787, 0.5814], ["Ga", 0.3392, 0.1671, 0.5802], ["Ga", 0.4944, 0.4937, 0.5863], ["Ga", 0.6677, 0.835, 0.5845], ["Ga", 0.5125, 0.0065, 0.5851], ["Ga", 0.6769, 0.3399, 0.5828], ["Ga", 0.8408, 0.6762, 0.5862], ["Ga", 0.8382, 0.1727, 0.5798], ["N", 0.1688, 0.6713, 0.5683], ["N", 0.3441, 0.0023, 0.5696], ["N", 0.1715, 0.1735, 0.5681], ["N", 0.3345, 0.505, 0.5712], ["N", 0.5095, 0.842, 0.5691], ["N", 0.5079, 0.3376, 0.5701], ["N", 0.6664, 0.6638, 0.573], ["N", 0.8355, 0.0023, 0.5697], ["N", 0.6731, 0.1728, 0.5682], ["N", 0.8437, 0.5125, 0.5715], ["N", 0.0045, 0.841, 0.5697], ["N", 0.0068, 0.3439, 0.5711], ["Ga", 0.1662, 0.6661, 0.5288], ["Ga", 0.3358, 0.0001, 0.5291], ["Ga", 0.1671, 0.1678, 0.5284], ["Ga", 0.3339, 0.5006, 0.5301], ["Ga", 0.5017, 0.8354, 0.5294], ["Ga", 0.5021, 0.3351, 0.5296], ["Ga", 0.6664, 0.6656, 0.5311], ["Ga", 0.8324, 0.9992, 0.5291], ["Ga", 0.6663, 0.1669, 0.5288], ["Ga", 0.8358, 0.5024, 0.5305], ["Ga", 0.9996, 0.8333, 0.5291], ["Ga", 0.002, 0.3364, 0.5298], ["N", 0.0, 0.5, 0.5161], ["N", 0.1667, 0.8333, 0.5161], ["N", 0.0, 0.0, 0.5161], ["N", 0.1667, 0.3333, 0.5161], ["N", 0.3333, 0.6667, 0.5161], ["N", 0.3333, 0.1667, 0.5161], ["N", 0.5, 0.5, 0.5161], ["N", 0.6667, 0.8333, 0.5161], ["N", 0.5, 0.0, 0.5161], ["N", 0.6667, 0.3333, 0.5161], ["N", 0.8333, 0.6667, 0.5161], ["N", 0.8333, 0.1667, 0.5161], ["Ga", 0.0, 0.5, 0.4754], ["Ga", 0.1667, 0.8333, 0.4754], ["Ga", 0.0, 0.0, 0.4754], ["Ga", 0.1667, 0.3333, 0.4754], ["Ga", 0.3333, 0.6667, 0.4754], ["Ga", 0.3333, 0.1667, 0.4754], ["Ga", 0.5, 0.5, 0.4754], ["Ga", 0.6667, 0.8333, 0.4754], ["Ga", 0.5, 0.0, 0.4754], ["Ga", 0.6667, 0.3333, 0.4754], ["Ga", 0.8333, 0.6667, 0.4754], ["Ga", 0.8333, 0.1667, 0.4754], ["N", 0.1667, 0.6667, 0.4621], ["N", 0.3333, 1.0, 0.4621], ["N", 0.1667, 0.1667, 0.4621], ["N", 0.3333, 0.5, 0.4621], ["N", 0.5, 0.8333, 0.4621], ["N", 0.5, 0.3333, 0.4621], ["N", 0.6667, 0.6667, 0.4621], ["N", 0.8333, 1.0, 0.4621], ["N", 0.6667, 0.1667, 0.4621], ["N", 0.8333, 0.5, 0.4621], ["N", 0.0, 0.8333, 0.4621], ["N", 1.0, 0.3333, 0.4621], ["Ga", 0.1667, 0.6667, 0.4214], ["Ga", 0.3333, 1.0, 0.4214], ["Ga", 0.1667, 0.1667, 0.4214], ["Ga", 0.3333, 0.5, 0.4214], ["Ga", 0.5, 0.8333, 0.4214], ["Ga", 0.5, 0.3333, 0.4214], ["Ga", 0.6667, 0.6667, 0.4214], ["Ga", 0.8333, 1.0, 0.4214], ["Ga", 0.6667, 0.1667, 0.4214], ["Ga", 0.8333, 0.5, 0.4214], ["Ga", 0.0, 0.8333, 0.4214], ["Ga", 1.0, 0.3333, 0.4214], ["N", 0.0, 0.5, 0.4081], ["N", 0.1667, 0.8333, 0.4081], ["N", 0.0, 0.0, 0.4081], ["N", 0.1667, 0.3333, 0.4081], ["N", 0.3333, 0.6667, 0.4081], ["N", 0.3333, 0.1667, 0.4081], ["N", 0.5, 0.5, 0.4081], ["N", 0.6667, 0.8333, 0.4081], ["N", 0.5, 0.0, 0.4081], ["N", 0.6667, 0.3333, 0.4081], ["N", 0.8333, 0.6667, 0.4081], ["N", 0.8333, 0.1667, 0.4081], ["Ga", 0.0, 0.5, 0.3674], ["Ga", 0.1667, 0.8333, 0.3674], ["Ga", 0.0, 0.0, 0.3674], ["Ga", 0.1667, 0.3333, 0.3674], ["Ga", 0.3333, 0.6667, 0.3674], ["Ga", 0.3333, 0.1667, 0.3674], ["Ga", 0.5, 0.5, 0.3674], ["Ga", 0.6667, 0.8333, 0.3674], ["Ga", 0.5, 0.0, 0.3674], ["Ga", 0.6667, 0.3333, 0.3674], ["Ga", 0.8333, 0.6667, 0.3674], ["Ga", 0.8333, 0.1667, 0.3674], ["N", 0.1667, 0.6667, 0.3541], ["N", 0.3333, 1.0, 0.3541], ["N", 0.1667, 0.1667, 0.3541], ["N", 0.3333, 0.5, 0.3541], ["N", 0.5, 0.8333, 0.3541], ["N", 0.5, 0.3333, 0.3541], ["N", 0.6667, 0.6667, 0.3541], ["N", 0.8333, 1.0, 0.3541], ["N", 0.6667, 0.1667, 0.3541], ["N", 0.8333, 0.5, 0.3541], ["N", 0.0, 0.8333, 0.3541], ["N", 1.0, 0.3333, 0.3541], ["H", 0.3333, 1.0, 0.3329], ["H", 0.1667, 0.1667, 0.3329], ["H", 0.3333, 0.5, 0.3329], ["H", 0.5, 0.8333, 0.3329], ["H", 0.6667, 0.6667, 0.3329], ["H", 0.6667, 0.1667, 0.3329], ["H", 0.8333, 0.5, 0.3329], ["H", 0.0, 0.8333, 0.3329], ["H", 1.0, 0.3333, 0.3329], ["Ga", 0.002, 0.4981, 0.0057], ["Ga", 0.175, 0.846, 0.9975], ["Ga", 0.9967, 0.9833, 0.9986], ["Ga", 0.1647, 0.3307, 0.999], ["Ga", 0.3373, 0.6669, 0.9973], ["Ga", 0.3344, 0.1683, 0.9981], ["Ga", 0.4996, 0.4992, 0.0004], ["Ga", 0.6839, 0.8381, 0.0003], ["Ga", 0.4935, 0.9907, 0.999], ["Ga", 0.6805, 0.3376, 0.998], ["Ga", 0.8269, 0.6568, 0.002], ["Ga", 0.816, 0.1538, 0.0005], ["N", 0.17, 0.6702, 0.011], ["N", 0.3352, 0.0059, 0.0138], ["N", 0.1645, 0.1629, 0.0116], ["N", 0.3298, 0.4986, 0.0137], ["N", 0.5075, 0.8308, 0.0114], ["N", 0.506, 0.3323, 0.0112], ["N", 0.6642, 0.6651, 0.0143], ["N", 0.8419, 0.0046, 0.0146], ["N", 0.6557, 0.1616, 0.0142], ["N", 0.8376, 0.4957, 0.0157], ["N", 0.9962, 0.8198, 0.0141], ["N", 0.9927, 0.3249, 0.0119], ["Ga", 0.169, 0.6694, 0.0535], ["Ga", 0.334, 0.0015, 0.0538], ["Ga", 0.1665, 0.1659, 0.0528], ["Ga", 0.333, 0.5001, 0.0536], ["Ga", 0.5014, 0.8332, 0.053], ["Ga", 0.5011, 0.3324, 0.0527], ["Ga", 0.6658, 0.6665, 0.0543], ["Ga", 0.8349, 0.0006, 0.0544], ["Ga", 0.6645, 0.1662, 0.0539], ["Ga", 0.8324, 0.499, 0.0554], ["Ga", 0.9999, 0.8318, 0.054], ["Ga", 0.9991, 0.3304, 0.0539], ["N", 0.0, 0.5, 0.0673], ["N", 0.1667, 0.8333, 0.0673], ["N", 0.0, 0.0, 0.0673], ["N", 0.1667, 0.3333, 0.0673], ["N", 0.3333, 0.6667, 0.0673], ["N", 0.3333, 0.1667, 0.0673], ["N", 0.5, 0.5, 0.0673], ["N", 0.6667, 0.8333, 0.0673], ["N", 0.5, 0.0, 0.0673], ["N", 0.6667, 0.3333, 0.0673], ["N", 0.8333, 0.6667, 0.0673], ["N", 0.8333, 0.1667, 0.0673], ["Ga", 0.0, 0.5, 0.108], ["Ga", 0.1667, 0.8333, 0.108], ["Ga", 0.0, 0.0, 0.108], ["Ga", 0.1667, 0.3333, 0.108], ["Ga", 0.3333, 0.6667, 0.108], ["Ga", 0.3333, 0.1667, 0.108], ["Ga", 0.5, 0.5, 0.108], ["Ga", 0.6667, 0.8333, 0.108], ["Ga", 0.5, 0.0, 0.108], ["Ga", 0.6667, 0.3333, 0.108], ["Ga", 0.8333, 0.6667, 0.108], ["Ga", 0.8333, 0.1667, 0.108], ["N", 0.1667, 0.6667, 0.1213], ["N", 0.3333, 1.0, 0.1213], ["N", 0.1667, 0.1667, 0.1213], ["N", 0.3333, 0.5, 0.1213], ["N", 0.5, 0.8333, 0.1213], ["N", 0.5, 0.3333, 0.1213], ["N", 0.6667, 0.6667, 0.1213], ["N", 0.8333, 1.0, 0.1213], ["N", 0.6667, 0.1667, 0.1213], ["N", 0.8333, 0.5, 0.1213], ["N", 0.0, 0.8333, 0.1213], ["N", 1.0, 0.3333, 0.1213], ["Ga", 0.1667, 0.6667, 0.162], ["Ga", 0.3333, 1.0, 0.162], ["Ga", 0.1667, 0.1667, 0.162], ["Ga", 0.3333, 0.5, 0.162], ["Ga", 0.5, 0.8333, 0.162], ["Ga", 0.5, 0.3333, 0.162], ["Ga", 0.6667, 0.6667, 0.162], ["Ga", 0.8333, 1.0, 0.162], ["Ga", 0.6667, 0.1667, 0.162], ["Ga", 0.8333, 0.5, 0.162], ["Ga", 0.0, 0.8333, 0.162], ["Ga", 1.0, 0.3333, 0.162], ["N", 0.0, 0.5, 0.1753], ["N", 0.1667, 0.8333, 0.1753], ["N", 0.0, 0.0, 0.1753], ["N", 0.1667, 0.3333, 0.1753], ["N", 0.3333, 0.6667, 0.1753], ["N", 0.3333, 0.1667, 0.1753], ["N", 0.5, 0.5, 0.1753], ["N", 0.6667, 0.8333, 0.1753], ["N", 0.5, 0.0, 0.1753], ["N", 0.6667, 0.3333, 0.1753], ["N", 0.8333, 0.6667, 0.1753], ["N", 0.8333, 0.1667, 0.1753], ["Ga", 0.0, 0.5, 0.216], ["Ga", 0.1667, 0.8333, 0.216], ["Ga", 0.0, 0.0, 0.216], ["Ga", 0.1667, 0.3333, 0.216], ["Ga", 0.3333, 0.6667, 0.216], ["Ga", 0.3333, 0.1667, 0.216], ["Ga", 0.5, 0.5, 0.216], ["Ga", 0.6667, 0.8333, 0.216], ["Ga", 0.5, 0.0, 0.216], ["Ga", 0.6667, 0.3333, 0.216], ["Ga", 0.8333, 0.6667, 0.216], ["Ga", 0.8333, 0.1667, 0.216], ["N", 0.1667, 0.6667, 0.2293], ["N", 0.3333, 1.0, 0.2293], ["N", 0.1667, 0.1667, 0.2293], ["N", 0.3333, 0.5, 0.2293], ["N", 0.5, 0.8333, 0.2293], ["N", 0.5, 0.3333, 0.2293], ["N", 0.6667, 0.6667, 0.2293], ["N", 0.8333, 1.0, 0.2293], ["N", 0.6667, 0.1667, 0.2293], ["N", 0.8333, 0.5, 0.2293], ["N", 0.0, 0.8333, 0.2293], ["N", 1.0, 0.3333, 0.2293], ["H", 0.3333, 1.0, 0.2505], ["H", 0.1667, 0.1667, 0.2505], ["H", 0.3333, 0.5, 0.2505], ["H", 0.5, 0.8333, 0.2505], ["H", 0.6667, 0.6667, 0.2505], ["H", 0.6667, 0.1667, 0.2505], ["H", 0.8333, 0.5, 0.2505], ["H", 0.0, 0.8333, 0.2505], ["H", 1.0, 0.3333, 0.2505], ["O", 0.5742, 0.7442, 0.7757], ["O", 0.8042, 0.7746, 0.7541], ["O", 0.5441, 0.1189, 0.936], ["O", 0.8654, 0.5605, 0.922], ["O", 0.6153, 0.7803, 0.7215], ["Ge", 0.9045, 0.1372, 0.745], ["O", 0.956, 0.7822, 0.8274], ["O", 0.2547, 0.7647, 0.6639], ["O", 0.3782, 0.8028, 0.8558], ["Ge", 0.8907, 0.2886, 0.6862], ["O", 0.8768, 0.7207, 0.6243], ["O", 0.7081, 0.0594, 0.9678], ["O", 0.1482, 0.2746, 0.6226], ["Si", 0.2977, 0.8431, 0.7349], ["O", 0.2222, 0.5499, 0.6992], ["O", 0.8649, 0.5645, 0.7461], ["Ge", 0.3291, 0.4893, 0.9489], ["O", 0.3536, 0.4866, 0.913], ["O", 0.0421, 0.7224, 0.8822], ["O", 0.4092, 0.9059, 0.7099], ["O", 0.0955, 0.1019, 0.9192], ["O", 0.9644, 0.2434, 0.7747], ["O", 0.6925, 0.6587, 0.9277], ["Ge", 0.3028, 0.2949, 0.7912], ["O", 0.4927, 0.4504, 0.8658], ["Si", 0.0078, 0.7017, 0.9151], ["O", 0.277, 0.2255, 0.7582], ["Ge", 0.31, 0.8308, 0.9342], ["O", 0.2007, 0.2931, 0.8732], ["O", 0.2872, 0.2254, 0.6641], ["O", 0.3913, 0.4863, 0.7922], ["O", 0.818, 0.002, 0.6597], ["O", 0.9464, 0.4667, 0.6915], ["Si", 0.285, 0.7403, 0.8278], ["O", 0.1313, 0.6984, 0.9328], ["O", 0.8554, 0.2129, 0.7191], ["O", 0.0716, 0.5654, 0.6235], ["O", 0.0997, 0.9469, 0.6665], ["O", 0.1704, 0.3514, 0.9611], ["Ge", 0.0235, 0.9643, 0.8266], ["O", 0.1596, 0.8369, 0.62], ["O", 0.418, 0.8143, 0.9101], ["O", 0.4703, 0.4831, 0.9632], ["O", 0.6489, 0.6264, 0.8241], ["O", 0.114, 0.9531, 0.9709], ["Si", 0.4922, 0.8331, 0.8798], ["O", 0.4227, 0.4259, 0.6216], ["Ge", 0.0736, 0.1274, 0.8835], ["Ge", 0.0882, 0.5688, 0.7134], ["Ge", 0.9597, 0.1394, 0.6411], ["O", 0.2882, 0.9595, 0.7548], ["O", 0.9245, 0.4755, 0.7945], ["Ge", 0.5558, 0.4987, 0.7996], ["O", 0.9952, 0.0074, 0.6206], ["O", 0.964, 0.3253, 0.8305], ["Si", 0.6058, 0.6626, 0.6998], ["O", 0.167, 0.2583, 0.8136], ["Ge", 0.3913, 0.6494, 0.7732], ["O", 0.7783, 0.6804, 0.8739], ["Ge", 0.4668, 0.2207, 0.9299], ["Si", 0.9746, 0.4775, 0.8263], ["Si", 0.2034, 0.7147, 0.6323], ["Ge", 0.0246, 0.8702, 0.6351], ["Si", 0.7505, 0.6125, 0.7454], ["O", 0.5498, 0.726, 0.874], ["O", 0.0683, 0.7296, 0.7778], ["Ge", 0.2, 0.8956, 0.7864], ["O", 0.7495, 0.5502, 0.9706], ["Si", 0.777, 0.0563, 0.898], ["O", 0.9828, 0.834, 0.9254], ["Ge", 0.8195, 0.8285, 0.935], ["Si", 0.2563, 0.0745, 0.6767], ["Si", 0.1908, 0.1795, 0.7291], ["Si", 0.982, 0.5713, 0.7672], ["Si", 0.3999, 0.9008, 0.6762], ["O", 0.3408, 0.5274, 0.7458], ["O", 0.3717, 0.2203, 0.9007], ["O", 0.275, 0.9646, 0.9197], ["O", 0.6607, 0.7392, 0.6704], ["O", 0.726, 0.3404, 0.6192], ["O", 0.6025, 0.3897, 0.9264], ["O", 0.9126, 0.0327, 0.818], ["O", 0.3036, 0.1477, 0.6168], ["O", 0.458, 0.3139, 0.8064], ["O", 0.7594, 0.3156, 0.9643], ["O", 0.3424, 0.7484, 0.6158], ["Ge", 0.6128, 0.6248, 0.8602], ["O", 0.2153, 0.3168, 0.7128], ["O", 0.3372, 0.6472, 0.9588], ["O", 0.6933, 0.5945, 0.7137], ["O", 0.7905, 0.1801, 0.9183], ["O", 0.6342, 0.5114, 0.7679], ["O", 0.7769, 0.9317, 0.9157], ["O", 0.8251, 0.864, 0.9706], ["O", 0.1466, 0.7463, 0.7189], ["O", 0.646, 0.8311, 0.6214], ["O", 0.3748, 0.0335, 0.6691], ["O", 0.6323, 0.9891, 0.88], ["Si", 0.6888, 0.8262, 0.7519], ["O", 0.2862, 0.8767, 0.8148], ["Ge", 0.1726, 0.0199, 0.9375], ["O", 0.1264, 0.6116, 0.834], ["Si", 0.709, 0.2002, 0.6328], ["O", 0.0155, 0.2642, 0.668], ["O", 0.3476, 0.673, 0.8071], ["O", 0.083, 0.0079, 0.861], ["O", 0.3358, 0.1735, 0.9563], ["O", 0.4479, 0.5365, 0.6957], ["Si", 0.2997, 0.2757, 0.632], ["Ge", 0.9132, 0.672, 0.8565], ["Ge", 0.9917, 0.2126, 0.8091], ["O", 0.3458, 0.8844, 0.9693], ["O", 0.5723, 0.0641, 0.6211], ["O", 0.8677, 0.5019, 0.846], ["O", 0.85, 0.1845, 0.6194], ["O", 0.9143, 0.121, 0.8783], ["O", 0.5373, 0.8962, 0.6657], ["O", 0.0237, 0.0858, 0.7348], ["Ge", 0.3611, 0.3686, 0.8903], ["O", 0.7377, 0.2172, 0.6659], ["O", 0.3408, 0.7593, 0.756], ["Si", 0.7059, 0.1736, 0.9465], ["O", 0.1441, 0.0103, 0.7986], ["Si", 0.308, 0.4846, 0.7138], ["Si", 0.6612, 0.8679, 0.6537], ["Si", 0.7239, 0.5354, 0.9378], ["O", 0.0604, 0.5098, 0.7482], ["O", 0.7543, 0.9908, 0.7562], ["O", 0.2409, 0.0921, 0.7098]]}, "structure_after_r2scan": {"lattice_angstrom": [[9.567, 5.524, 0.0], [-9.567, 5.524, 0.0], [0.0, 0.0, 48.089]], "sites_fractional": [["Ga", 0.0076, 0.5113, 0.5864], ["Ga", 0.171, 0.8382, 0.5803], ["Ga", 0.0034, 0.0085, 0.5808], ["Ga", 0.1655, 0.3335, 0.5841], ["Ga", 0.3372, 0.677, 0.5819], ["Ga", 0.336, 0.1656, 0.5806], ["Ga", 0.4907, 0.4915, 0.5867], ["Ga", 0.664, 0.8331, 0.5849], ["Ga", 0.5094, 0.0058, 0.585], ["Ga", 0.6741, 0.3386, 0.5832], ["Ga", 0.8373, 0.6741, 0.5861], ["Ga", 0.8351, 0.1712, 0.5801], ["N", 0.1667, 0.6704, 0.5684], ["N", 0.3411, 0.0011, 0.5697], ["N", 0.1686, 0.1722, 0.5683], ["N", 0.3316, 0.5034, 0.5714], ["N", 0.5061, 0.8406, 0.5693], ["N", 0.505, 0.3359, 0.5704], ["N", 0.6632, 0.6624, 0.5731], ["N", 0.8325, 0.0008, 0.5701], ["N", 0.6708, 0.1718, 0.5684], ["N", 0.8411, 0.5104, 0.5717], ["N", 0.0022, 0.8399, 0.57], ["N", 0.004, 0.3418, 0.5712], ["Ga", 0.1661, 0.6661, 0.5289], ["Ga", 0.3355, 1.0, 0.5292], ["Ga", 0.1668, 0.1678, 0.5285], ["Ga", 0.3334, 0.5004, 0.5302], ["Ga", 0.5013, 0.8352, 0.5295], ["Ga", 0.5017, 0.3348, 0.5298], ["Ga", 0.6658, 0.6653, 0.5311], ["Ga", 0.832, 0.9991, 0.5292], ["Ga", 0.6661, 0.1669, 0.5288], ["Ga", 0.8354, 0.5021, 0.5306], ["Ga", 0.9995, 0.8333, 0.5292], ["Ga", 0.0017, 0.3361, 0.5299], ["N", 0.0, 0.5, 0.5161], ["N", 0.1667, 0.8333, 0.5161], ["N", 0.0, 0.0, 0.5161], ["N", 0.1667, 0.3333, 0.5161], ["N", 0.3333, 0.6667, 0.5161], ["N", 0.3333, 0.1667, 0.5161], ["N", 0.5, 0.5, 0.5161], ["N", 0.6667, 0.8333, 0.5161], ["N", 0.5, 0.0, 0.5161], ["N", 0.6667, 0.3333, 0.5161], ["N", 0.8333, 0.6667, 0.5161], ["N", 0.8333, 0.1667, 0.5161], ["Ga", 0.0, 0.5, 0.4754], ["Ga", 0.1667, 0.8333, 0.4754], ["Ga", 0.0, 0.0, 0.4754], ["Ga", 0.1667, 0.3333, 0.4754], ["Ga", 0.3333, 0.6667, 0.4754], ["Ga", 0.3333, 0.1667, 0.4754], ["Ga", 0.5, 0.5, 0.4754], ["Ga", 0.6667, 0.8333, 0.4754], ["Ga", 0.5, 0.0, 0.4754], ["Ga", 0.6667, 0.3333, 0.4754], ["Ga", 0.8333, 0.6667, 0.4754], ["Ga", 0.8333, 0.1667, 0.4754], ["N", 0.1667, 0.6667, 0.4621], ["N", 0.3333, 1.0, 0.4621], ["N", 0.1667, 0.1667, 0.4621], ["N", 0.3333, 0.5, 0.4621], ["N", 0.5, 0.8333, 0.4621], ["N", 0.5, 0.3333, 0.4621], ["N", 0.6667, 0.6667, 0.4621], ["N", 0.8333, 1.0, 0.4621], ["N", 0.6667, 0.1667, 0.4621], ["N", 0.8333, 0.5, 0.4621], ["N", 0.0, 0.8333, 0.4621], ["N", 1.0, 0.3333, 0.4621], ["Ga", 0.1667, 0.6667, 0.4214], ["Ga", 0.3333, 1.0, 0.4214], ["Ga", 0.1667, 0.1667, 0.4214], ["Ga", 0.3333, 0.5, 0.4214], ["Ga", 0.5, 0.8333, 0.4214], ["Ga", 0.5, 0.3333, 0.4214], ["Ga", 0.6667, 0.6667, 0.4214], ["Ga", 0.8333, 1.0, 0.4214], ["Ga", 0.6667, 0.1667, 0.4214], ["Ga", 0.8333, 0.5, 0.4214], ["Ga", 0.0, 0.8333, 0.4214], ["Ga", 1.0, 0.3333, 0.4214], ["N", 0.0, 0.5, 0.4081], ["N", 0.1667, 0.8333, 0.4081], ["N", 0.0, 0.0, 0.4081], ["N", 0.1667, 0.3333, 0.4081], ["N", 0.3333, 0.6667, 0.4081], ["N", 0.3333, 0.1667, 0.4081], ["N", 0.5, 0.5, 0.4081], ["N", 0.6667, 0.8333, 0.4081], ["N", 0.5, 0.0, 0.4081], ["N", 0.6667, 0.3333, 0.4081], ["N", 0.8333, 0.6667, 0.4081], ["N", 0.8333, 0.1667, 0.4081], ["Ga", 0.0, 0.5, 0.3674], ["Ga", 0.1667, 0.8333, 0.3674], ["Ga", 0.0, 0.0, 0.3674], ["Ga", 0.1667, 0.3333, 0.3674], ["Ga", 0.3333, 0.6667, 0.3674], ["Ga", 0.3333, 0.1667, 0.3674], ["Ga", 0.5, 0.5, 0.3674], ["Ga", 0.6667, 0.8333, 0.3674], ["Ga", 0.5, 0.0, 0.3674], ["Ga", 0.6667, 0.3333, 0.3674], ["Ga", 0.8333, 0.6667, 0.3674], ["Ga", 0.8333, 0.1667, 0.3674], ["N", 0.1667, 0.6667, 0.3541], ["N", 0.3333, 1.0, 0.3541], ["N", 0.1667, 0.1667, 0.3541], ["N", 0.3333, 0.5, 0.3541], ["N", 0.5, 0.8333, 0.3541], ["N", 0.5, 0.3333, 0.3541], ["N", 0.6667, 0.6667, 0.3541], ["N", 0.8333, 1.0, 0.3541], ["N", 0.6667, 0.1667, 0.3541], ["N", 0.8333, 0.5, 0.3541], ["N", 0.0, 0.8333, 0.3541], ["N", 1.0, 0.3333, 0.3541], ["H", 0.3333, 1.0, 0.3329], ["H", 0.1667, 0.1667, 0.3329], ["H", 0.3333, 0.5, 0.3329], ["H", 0.5, 0.8333, 0.3329], ["H", 0.6667, 0.6667, 0.3329], ["H", 0.6667, 0.1667, 0.3329], ["H", 0.8333, 0.5, 0.3329], ["H", 0.0, 0.8333, 0.3329], ["H", 1.0, 0.3333, 0.3329], ["Ga", 0.0003, 0.4971, 0.0058], ["Ga", 0.1744, 0.8445, 0.9976], ["Ga", 0.9946, 0.9808, 0.999], ["Ga", 0.1618, 0.3276, 0.9994], ["Ga", 0.3335, 0.6645, 0.9978], ["Ga", 0.332, 0.1658, 0.9984], ["Ga", 0.4964, 0.4972, 0.0006], ["Ga", 0.6795, 0.8348, 0.9999], ["Ga", 0.4972, 0.9894, 0.9977], ["Ga", 0.677, 0.3358, 0.9984], ["Ga", 0.8234, 0.6541, 0.0018], ["Ga", 0.8111, 0.1526, 0.0014], ["N", 0.1677, 0.6685, 0.0116], ["N", 0.3365, 0.0048, 0.0133], ["N", 0.1625, 0.1602, 0.0118], ["N", 0.3265, 0.4961, 0.0139], ["N", 0.5044, 0.8278, 0.0115], ["N", 0.503, 0.3306, 0.0113], ["N", 0.6619, 0.663, 0.0143], ["N", 0.8386, 0.0027, 0.0141], ["N", 0.6544, 0.1622, 0.0151], ["N", 0.8355, 0.4942, 0.0157], ["N", 0.9934, 0.8173, 0.0142], ["N", 0.9903, 0.3232, 0.012], ["Ga", 0.1686, 0.6692, 0.0536], ["Ga", 0.3346, 0.0015, 0.0535], ["Ga", 0.1664, 0.1656, 0.053], ["Ga", 0.3327, 0.5001, 0.0537], ["Ga", 0.501, 0.8331, 0.0529], ["Ga", 0.5005, 0.3321, 0.0528], ["Ga", 0.6655, 0.6664, 0.0543], ["Ga", 0.8346, 0.0003, 0.0543], ["Ga", 0.664, 0.1662, 0.0544], ["Ga", 0.8322, 0.499, 0.0553], ["Ga", 0.9995, 0.8312, 0.054], ["Ga", 0.9989, 0.3304, 0.054], ["N", 0.0, 0.5, 0.0673], ["N", 0.1667, 0.8333, 0.0673], ["N", 0.0, 0.0, 0.0673], ["N", 0.1667, 0.3333, 0.0673], ["N", 0.3333, 0.6667, 0.0673], ["N", 0.3333, 0.1667, 0.0673], ["N", 0.5, 0.5, 0.0673], ["N", 0.6667, 0.8333, 0.0673], ["N", 0.5, 0.0, 0.0673], ["N", 0.6667, 0.3333, 0.0673], ["N", 0.8333, 0.6667, 0.0673], ["N", 0.8333, 0.1667, 0.0673], ["Ga", 0.0, 0.5, 0.108], ["Ga", 0.1667, 0.8333, 0.108], ["Ga", 0.0, 0.0, 0.108], ["Ga", 0.1667, 0.3333, 0.108], ["Ga", 0.3333, 0.6667, 0.108], ["Ga", 0.3333, 0.1667, 0.108], ["Ga", 0.5, 0.5, 0.108], ["Ga", 0.6667, 0.8333, 0.108], ["Ga", 0.5, 0.0, 0.108], ["Ga", 0.6667, 0.3333, 0.108], ["Ga", 0.8333, 0.6667, 0.108], ["Ga", 0.8333, 0.1667, 0.108], ["N", 0.1667, 0.6667, 0.1213], ["N", 0.3333, 1.0, 0.1213], ["N", 0.1667, 0.1667, 0.1213], ["N", 0.3333, 0.5, 0.1213], ["N", 0.5, 0.8333, 0.1213], ["N", 0.5, 0.3333, 0.1213], ["N", 0.6667, 0.6667, 0.1213], ["N", 0.8333, 1.0, 0.1213], ["N", 0.6667, 0.1667, 0.1213], ["N", 0.8333, 0.5, 0.1213], ["N", 0.0, 0.8333, 0.1213], ["N", 1.0, 0.3333, 0.1213], ["Ga", 0.1667, 0.6667, 0.162], ["Ga", 0.3333, 1.0, 0.162], ["Ga", 0.1667, 0.1667, 0.162], ["Ga", 0.3333, 0.5, 0.162], ["Ga", 0.5, 0.8333, 0.162], ["Ga", 0.5, 0.3333, 0.162], ["Ga", 0.6667, 0.6667, 0.162], ["Ga", 0.8333, 1.0, 0.162], ["Ga", 0.6667, 0.1667, 0.162], ["Ga", 0.8333, 0.5, 0.162], ["Ga", 0.0, 0.8333, 0.162], ["Ga", 1.0, 0.3333, 0.162], ["N", 0.0, 0.5, 0.1753], ["N", 0.1667, 0.8333, 0.1753], ["N", 0.0, 0.0, 0.1753], ["N", 0.1667, 0.3333, 0.1753], ["N", 0.3333, 0.6667, 0.1753], ["N", 0.3333, 0.1667, 0.1753], ["N", 0.5, 0.5, 0.1753], ["N", 0.6667, 0.8333, 0.1753], ["N", 0.5, 0.0, 0.1753], ["N", 0.6667, 0.3333, 0.1753], ["N", 0.8333, 0.6667, 0.1753], ["N", 0.8333, 0.1667, 0.1753], ["Ga", 0.0, 0.5, 0.216], ["Ga", 0.1667, 0.8333, 0.216], ["Ga", 0.0, 0.0, 0.216], ["Ga", 0.1667, 0.3333, 0.216], ["Ga", 0.3333, 0.6667, 0.216], ["Ga", 0.3333, 0.1667, 0.216], ["Ga", 0.5, 0.5, 0.216], ["Ga", 0.6667, 0.8333, 0.216], ["Ga", 0.5, 0.0, 0.216], ["Ga", 0.6667, 0.3333, 0.216], ["Ga", 0.8333, 0.6667, 0.216], ["Ga", 0.8333, 0.1667, 0.216], ["N", 0.1667, 0.6667, 0.2293], ["N", 0.3333, 1.0, 0.2293], ["N", 0.1667, 0.1667, 0.2293], ["N", 0.3333, 0.5, 0.2293], ["N", 0.5, 0.8333, 0.2293], ["N", 0.5, 0.3333, 0.2293], ["N", 0.6667, 0.6667, 0.2293], ["N", 0.8333, 1.0, 0.2293], ["N", 0.6667, 0.1667, 0.2293], ["N", 0.8333, 0.5, 0.2293], ["N", 0.0, 0.8333, 0.2293], ["N", 1.0, 0.3333, 0.2293], ["H", 0.3333, 1.0, 0.2505], ["H", 0.1667, 0.1667, 0.2505], ["H", 0.3333, 0.5, 0.2505], ["H", 0.5, 0.8333, 0.2505], ["H", 0.6667, 0.6667, 0.2505], ["H", 0.6667, 0.1667, 0.2505], ["H", 0.8333, 0.5, 0.2505], ["H", 0.0, 0.8333, 0.2505], ["H", 1.0, 0.3333, 0.2505], ["O", 0.5599, 0.7334, 0.7771], ["O", 0.789, 0.7616, 0.7553], ["O", 0.5292, 0.1099, 0.9352], ["O", 0.8506, 0.5463, 0.922], ["O", 0.5994, 0.767, 0.7228], ["Ge", 0.8921, 0.1237, 0.7455], ["O", 0.9418, 0.7715, 0.8287], ["O", 0.2437, 0.7567, 0.6646], ["O", 0.3582, 0.7821, 0.8566], ["Ge", 0.8791, 0.2781, 0.6869], ["O", 0.8702, 0.7167, 0.6243], ["O", 0.6709, 0.0405, 0.9698], ["O", 0.1404, 0.2704, 0.6229], ["Si", 0.286, 0.8322, 0.7358], ["O", 0.2101, 0.5392, 0.7], ["O", 0.856, 0.5576, 0.746], ["Ge", 0.3218, 0.4842, 0.9492], ["O", 0.345, 0.4814, 0.9133], ["O", 0.0259, 0.7063, 0.8823], ["O", 0.3965, 0.8961, 0.7106], ["O", 0.0767, 0.0879, 0.9204], ["O", 0.9592, 0.2301, 0.775], ["O", 0.679, 0.6461, 0.9281], ["Ge", 0.2878, 0.2795, 0.7919], ["O", 0.4712, 0.4353, 0.8655], ["Si", 0.9929, 0.6879, 0.9152], ["O", 0.2576, 0.2081, 0.7591], ["Ge", 0.2949, 0.8174, 0.9345], ["O", 0.178, 0.2845, 0.8752], ["O", 0.2766, 0.2179, 0.6643], ["O", 0.3796, 0.471, 0.7923], ["O", 0.8066, 0.9946, 0.66], ["O", 0.9344, 0.4558, 0.6926], ["Si", 0.2671, 0.7226, 0.8283], ["O", 0.1161, 0.6857, 0.9331], ["O", 0.8438, 0.2024, 0.7199], ["O", 0.0628, 0.5598, 0.6236], ["O", 0.0897, 0.9394, 0.6669], ["O", 0.1653, 0.3437, 0.9615], ["Ge", 0.013, 0.9534, 0.828], ["O", 0.154, 0.8318, 0.6204], ["O", 0.402, 0.7974, 0.9106], ["O", 0.4648, 0.4819, 0.9636], ["O", 0.6356, 0.6057, 0.8243], ["O", 0.1041, 0.945, 0.9709], ["Si", 0.4749, 0.8162, 0.8802], ["O", 0.4149, 0.4194, 0.6217], ["Ge", 0.0559, 0.1154, 0.8847], ["Ge", 0.0764, 0.5576, 0.7144], ["Ge", 0.9493, 0.1318, 0.6415], ["O", 0.2748, 0.9473, 0.7558], ["O", 0.9062, 0.4609, 0.7946], ["Ge", 0.5423, 0.48, 0.7994], ["O", 0.9881, 0.0034, 0.6211], ["O", 0.9483, 0.3116, 0.8305], ["Si", 0.5923, 0.6528, 0.7004], ["O", 0.1555, 0.2464, 0.8152], ["Ge", 0.3774, 0.6365, 0.774], ["O", 0.7598, 0.6611, 0.8744], ["Ge", 0.4521, 0.2114, 0.9295], ["Si", 0.9562, 0.4625, 0.8263], ["Si", 0.1956, 0.7077, 0.6328], ["Ge", 0.018, 0.865, 0.6352], ["Si", 0.7386, 0.6016, 0.7457], ["O", 0.5363, 0.7128, 0.8736], ["O", 0.0531, 0.7166, 0.7796], ["Ge", 0.1878, 0.8824, 0.7874], ["O", 0.7401, 0.5402, 0.9709], ["Si", 0.7578, 0.0386, 0.8986], ["O", 0.9684, 0.8199, 0.9256], ["Ge", 0.8065, 0.8156, 0.935], ["Si", 0.2461, 0.0676, 0.677], ["Si", 0.1759, 0.1662, 0.7296], ["Si", 0.9687, 0.5601, 0.7678], ["Si", 0.3885, 0.8929, 0.6769], ["O", 0.3286, 0.5171, 0.7464], ["O", 0.3522, 0.2099, 0.9012], ["O", 0.2614, 0.9525, 0.92], ["O", 0.6468, 0.7317, 0.6713], ["O", 0.7171, 0.3353, 0.6197], ["O", 0.5879, 0.3792, 0.9268], ["O", 0.9017, 0.0211, 0.8193], ["O", 0.2947, 0.1418, 0.617], ["O", 0.4436, 0.2956, 0.8062], ["O", 0.7487, 0.3022, 0.9646], ["O", 0.3346, 0.7385, 0.6167], ["Ge", 0.5962, 0.6084, 0.86], ["O", 0.2008, 0.3055, 0.714], ["O", 0.3262, 0.6401, 0.9594], ["O", 0.6816, 0.586, 0.714], ["O", 0.7753, 0.1595, 0.9202], ["O", 0.6233, 0.4964, 0.7679], ["O", 0.7559, 0.9123, 0.9158], ["O", 0.8152, 0.8569, 0.9702], ["O", 0.1346, 0.7349, 0.72], ["O", 0.6362, 0.824, 0.6217], ["O", 0.3649, 0.0264, 0.6698], ["O", 0.6133, 0.9737, 0.8807], ["Si", 0.6742, 0.8137, 0.7531], ["O", 0.2755, 0.8621, 0.8152], ["Ge", 0.1617, 0.0111, 0.9377], ["O", 0.1066, 0.5977, 0.8343], ["Si", 0.7003, 0.195, 0.6332], ["O", 0.0048, 0.2548, 0.6687], ["O", 0.3252, 0.6502, 0.8077], ["O", 0.0722, 0.9991, 0.8624], ["O", 0.3253, 0.1655, 0.9566], ["O", 0.4351, 0.5248, 0.6964], ["Si", 0.2906, 0.27, 0.6323], ["Ge", 0.896, 0.6557, 0.8568], ["Ge", 0.9801, 0.1999, 0.8098], ["O", 0.3333, 0.8751, 0.9693], ["O", 0.5635, 0.0592, 0.6214], ["O", 0.8484, 0.4858, 0.846], ["O", 0.8414, 0.1793, 0.6199], ["O", 0.895, 0.1042, 0.879], ["O", 0.5263, 0.8895, 0.6662], ["O", 0.0081, 0.07, 0.7343], ["Ge", 0.3424, 0.3585, 0.8906], ["O", 0.727, 0.2098, 0.6664], ["O", 0.3292, 0.7497, 0.7573], ["Si", 0.6864, 0.1587, 0.947], ["O", 0.1357, 0.9987, 0.8006], ["Si", 0.2953, 0.4731, 0.7145], ["Si", 0.6497, 0.8605, 0.6541], ["Si", 0.711, 0.524, 0.9381], ["O", 0.0496, 0.4995, 0.7493], ["O", 0.7422, 0.9789, 0.7574], ["O", 0.2298, 0.0827, 0.7102]]}, "definitions": "The barrier for holes is the channel's valence edge less the insulator's, and that for electrons is the insulator's conduction edge less the channel's. By our own rule, the glass's valence edge passes over one filled level for every 20 anions, which in oxides usually puts it 0.2 to 0.7 eV under the highest, and with nitrogen can put it further. Its conduction edge passes over up to as many empty levels that are spread over fewer than ten atoms.", "run_times": ["r²SCAN and HSE06 on the channel's crystal (4 atoms): 11 s on 16 vCPUs (Intel Xeon).", "melt, quench and vibrations of the glass with PET-MAD, 6 runs (114 atoms): 1,034 to 2,218 s each on 4 vCPUs (AMD EPYC, Intel Xeon).", "r²SCAN relaxation of the glass in the DFT code, 6 runs (114 atoms): 96 to 491 s each on 16 vCPUs (AMD EPYC).", "levels of the glass in the DFT code, once with HSE06 and twice with dielectric-dependent PBE0, 6 runs (114 atoms): 272 to 315 s each on 16 vCPUs (AMD EPYC).", "melt and quench of the insulator on the channel with PET-MAD, 10 runs (297 atoms): 631 to 1,706 s each on 16 vCPUs (AMD EPYC, Intel Xeon).", "r²SCAN relaxation of the stack in the DFT code, 10 runs (387 atoms): 325 to 728 s each on 16 vCPUs (AMD EPYC, Intel Xeon)."]}